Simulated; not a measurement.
{"series": "A molecule breaks one of a surface atom's bonds (the proton's relay: NH₃; the surface: Si(110), with one H on each top Si atom; the site: 1; the bond: to H; the atom's end groups: H; the atom's bonds to the solid: 3)", "what_changes": "the etchant", "about": "These values are gathered from the members' own records, and the series may have further members that aren't given here. A pair of members is compared in the methods that have both. The methods disagree on it if two put it in opposite orders, each by more than any stated margin, and it's otherwise too close to tell if one is within that margin. Signs are counted likewise. A percentage is null where the mean size is within the margin. Agreement between methods doesn't show that they're right.", "quantities": [{"quantity": "the barrier from the lowest earlier minimum on the surface to the saddle, in eV", "methods_and_checks": ["Plane-wave PAW DFT on slabs in VASP 6.6.1, with no zero-point terms. A learned potential proposed the structures, r²SCAN+rVV10 converged them, and any other method is a single point on those. Where 17 saddles from the same search were set against experiments, mostly for small molecules on silicon and metals, r²SCAN+rVV10's energy from the gas was off by 0.38 eV on average (70% of their mean size), and too low in 16. Against seven measured activation energies of eliminations from silanes, halodisilanes and germanes in the gas, r²SCAN+rVV10 with zero-point terms was off by 0.18 eV on average (8%), and missed our mark on the changes between like reactions (0.28 eV off, or about 100% of their mean size). On those molecules ωB97M-V (7%) and CCSD(T) (5%) met our marks. The highest step of one atom's removal didn't predict the measured activation energies of eight whole etches of Si and SiO₂, and missed our mark. Three of those, all by halogens or their atoms, had a stage for which no path to a stable product was found, and the other five were off by 0.8 eV on average (about 80%). These checks, and any counts of repeated searches, are from calculations in our DFT code, another code. The quickest 26 of 28 steps that were searched afresh in both codes had the same sort of outcome, though in one a search found only a part of the path. Their r²SCAN+rVV10 barriers and other energies differed by a mean 0.018 eV (under 2%), and by at most 0.05 eV but for two reaction energies (0.13 and 0.28 eV), whose searches probably found different products. The other 2 weren't compared. RPBE has no dispersion term, so can put a state that dispersion binds, as it does a large adsorbed molecule, far too high. The methods' agreement is therefore also counted without it. A value “on a cluster” is a hybrid's on the slab, corrected to the named method on a cluster that is cut from it, and so isn't independent of that hybrid's."], "members": [{"member": "HF", "r²SCAN+rVV10": 0.8, "CCSD(T) on a cluster": 1.14, "HSE06-D3(BJ)": 0.95, "rev-vdW-DF2": 0.84, "RPBE": 1.15, "ωB97M-V on a cluster": 1.05}, {"member": "H₂O", "r²SCAN+rVV10": 0.95, "CCSD(T) on a cluster": 1.26, "HSE06-D3(BJ)": 1.04, "rev-vdW-DF2": 0.95, "RPBE": 1.34, "ωB97M-V on a cluster": 1.19}], "agreement": {"margin": 0.03, "all methods but CCSD(T) on a cluster and RPBE and ωB97M-V on a cluster": {"on_each_member's_sign": {"agree": 2, "disagree": 0}, "on_each_pair's_order": {"agree": 1, "disagree": 0}}, "all methods": {"on_each_member's_sign": {"agree": 2, "disagree": 0}, "on_each_pair's_order": {"agree": 1, "disagree": 0}}, "HSE06-D3(BJ) against r²SCAN+rVV10": {"on_each_member's_sign": {"agree": 2, "disagree": 0}, "on_each_pair's_order": {"agree": 1, "disagree": 0}, "mean_difference": 0.12, "mean_absolute_difference_as_percent_of_the_mean_size": 13.7, "mean_absolute_difference_in_changes_between_members_as_percent_of_their_mean_size": 40.0}, "rev-vdW-DF2 against r²SCAN+rVV10": {"on_each_member's_sign": {"agree": 2, "disagree": 0}, "on_each_pair's_order": {"agree": 1, "disagree": 0}, "mean_difference": 0.02, "mean_absolute_difference_as_percent_of_the_mean_size": 2.3, "mean_absolute_difference_in_changes_between_members_as_percent_of_their_mean_size": 26.7}, "CCSD(T) on a cluster against r²SCAN+rVV10": {"on_each_member's_sign": {"agree": 2, "disagree": 0}, "on_each_pair's_order": {"agree": 1, "disagree": 0}, "mean_difference": 0.325, "mean_absolute_difference_as_percent_of_the_mean_size": 37.1, "mean_absolute_difference_in_changes_between_members_as_percent_of_their_mean_size": 20.0}, "RPBE against r²SCAN+rVV10": {"on_each_member's_sign": {"agree": 2, "disagree": 0}, "on_each_pair's_order": {"agree": 1, "disagree": 0}, "mean_difference": 0.37, "mean_absolute_difference_as_percent_of_the_mean_size": 42.3, "mean_absolute_difference_in_changes_between_members_as_percent_of_their_mean_size": 26.7}, "ωB97M-V on a cluster against r²SCAN+rVV10": {"on_each_member's_sign": {"agree": 2, "disagree": 0}, "on_each_pair's_order": {"agree": 1, "disagree": 0}, "mean_difference": 0.245, "mean_absolute_difference_as_percent_of_the_mean_size": 28.0, "mean_absolute_difference_in_changes_between_members_as_percent_of_their_mean_size": 6.7}}}, {"quantity": "the largest rise on the whole way from the reactants to the products, any desorption included, in eV", "methods_and_checks": ["Plane-wave PAW DFT on slabs in VASP 6.6.1, with no zero-point terms. A learned potential proposed the structures, r²SCAN+rVV10 converged them, and any other method is a single point on those. Where 17 saddles from the same search were set against experiments, mostly for small molecules on silicon and metals, r²SCAN+rVV10's energy from the gas was off by 0.38 eV on average (70% of their mean size), and too low in 16. Against seven measured activation energies of eliminations from silanes, halodisilanes and germanes in the gas, r²SCAN+rVV10 with zero-point terms was off by 0.18 eV on average (8%), and missed our mark on the changes between like reactions (0.28 eV off, or about 100% of their mean size). On those molecules ωB97M-V (7%) and CCSD(T) (5%) met our marks. The highest step of one atom's removal didn't predict the measured activation energies of eight whole etches of Si and SiO₂, and missed our mark. Three of those, all by halogens or their atoms, had a stage for which no path to a stable product was found, and the other five were off by 0.8 eV on average (about 80%). These checks, and any counts of repeated searches, are from calculations in our DFT code, another code. The quickest 26 of 28 steps that were searched afresh in both codes had the same sort of outcome, though in one a search found only a part of the path. Their r²SCAN+rVV10 barriers and other energies differed by a mean 0.018 eV (under 2%), and by at most 0.05 eV but for two reaction energies (0.13 and 0.28 eV), whose searches probably found different products. The other 2 weren't compared. RPBE has no dispersion term, so can put a state that dispersion binds, as it does a large adsorbed molecule, far too high. The methods' agreement is therefore also counted without it. A value “on a cluster” is a hybrid's on the slab, corrected to the named method on a cluster that is cut from it, and so isn't independent of that hybrid's."], "members": [{"member": "HF", "r²SCAN+rVV10": 0.8, "CCSD(T) on a cluster": 1.14, "HSE06-D3(BJ)": 0.95, "rev-vdW-DF2": 0.84, "RPBE": 1.15, "ωB97M-V on a cluster": 1.05}, {"member": "H₂O", "r²SCAN+rVV10": 0.95, "CCSD(T) on a cluster": 1.26, "HSE06-D3(BJ)": 1.04, "rev-vdW-DF2": 0.95, "RPBE": 1.34, "ωB97M-V on a cluster": 1.19}], "agreement": {"margin": 0.03, "all methods but CCSD(T) on a cluster and RPBE and ωB97M-V on a cluster": {"on_each_member's_sign": {"agree": 2, "disagree": 0}, "on_each_pair's_order": {"agree": 1, "disagree": 0}}, "all methods": {"on_each_member's_sign": {"agree": 2, "disagree": 0}, "on_each_pair's_order": {"agree": 1, "disagree": 0}}, "HSE06-D3(BJ) against r²SCAN+rVV10": {"on_each_member's_sign": {"agree": 2, "disagree": 0}, "on_each_pair's_order": {"agree": 1, "disagree": 0}, "mean_difference": 0.12, "mean_absolute_difference_as_percent_of_the_mean_size": 13.7, "mean_absolute_difference_in_changes_between_members_as_percent_of_their_mean_size": 40.0}, "rev-vdW-DF2 against r²SCAN+rVV10": {"on_each_member's_sign": {"agree": 2, "disagree": 0}, "on_each_pair's_order": {"agree": 1, "disagree": 0}, "mean_difference": 0.02, "mean_absolute_difference_as_percent_of_the_mean_size": 2.3, "mean_absolute_difference_in_changes_between_members_as_percent_of_their_mean_size": 26.7}, "CCSD(T) on a cluster against r²SCAN+rVV10": {"on_each_member's_sign": {"agree": 2, "disagree": 0}, "on_each_pair's_order": {"agree": 1, "disagree": 0}, "mean_difference": 0.325, "mean_absolute_difference_as_percent_of_the_mean_size": 37.1, "mean_absolute_difference_in_changes_between_members_as_percent_of_their_mean_size": 20.0}, "RPBE against r²SCAN+rVV10": {"on_each_member's_sign": {"agree": 2, "disagree": 0}, "on_each_pair's_order": {"agree": 1, "disagree": 0}, "mean_difference": 0.37, "mean_absolute_difference_as_percent_of_the_mean_size": 42.3, "mean_absolute_difference_in_changes_between_members_as_percent_of_their_mean_size": 26.7}, "ωB97M-V on a cluster against r²SCAN+rVV10": {"on_each_member's_sign": {"agree": 2, "disagree": 0}, "on_each_pair's_order": {"agree": 1, "disagree": 0}, "mean_difference": 0.245, "mean_absolute_difference_as_percent_of_the_mean_size": 28.0, "mean_absolute_difference_in_changes_between_members_as_percent_of_their_mean_size": 6.7}}}, {"quantity": "the saddle's energy from the gas, in eV", "methods_and_checks": ["Plane-wave PAW DFT on slabs in VASP 6.6.1, with no zero-point terms. A learned potential proposed the structures, r²SCAN+rVV10 converged them, and any other method is a single point on those. Where 17 saddles from the same search were set against experiments, mostly for small molecules on silicon and metals, r²SCAN+rVV10's energy from the gas was off by 0.38 eV on average (70% of their mean size), and too low in 16. Against seven measured activation energies of eliminations from silanes, halodisilanes and germanes in the gas, r²SCAN+rVV10 with zero-point terms was off by 0.18 eV on average (8%), and missed our mark on the changes between like reactions (0.28 eV off, or about 100% of their mean size). On those molecules ωB97M-V (7%) and CCSD(T) (5%) met our marks. The highest step of one atom's removal didn't predict the measured activation energies of eight whole etches of Si and SiO₂, and missed our mark. Three of those, all by halogens or their atoms, had a stage for which no path to a stable product was found, and the other five were off by 0.8 eV on average (about 80%). These checks, and any counts of repeated searches, are from calculations in our DFT code, another code. The quickest 26 of 28 steps that were searched afresh in both codes had the same sort of outcome, though in one a search found only a part of the path. Their r²SCAN+rVV10 barriers and other energies differed by a mean 0.018 eV (under 2%), and by at most 0.05 eV but for two reaction energies (0.13 and 0.28 eV), whose searches probably found different products. The other 2 weren't compared. RPBE has no dispersion term, so can put a state that dispersion binds, as it does a large adsorbed molecule, far too high. The methods' agreement is therefore also counted without it. A value “on a cluster” is a hybrid's on the slab, corrected to the named method on a cluster that is cut from it, and so isn't independent of that hybrid's."], "members": [{"member": "HF", "r²SCAN+rVV10": -0.09, "CCSD(T) on a cluster": 0.4, "HSE06-D3(BJ)": 0.1, "rev-vdW-DF2": -0.02, "RPBE": 0.7, "ωB97M-V on a cluster": 0.24}, {"member": "H₂O", "r²SCAN+rVV10": 0.34, "CCSD(T) on a cluster": 0.75, "HSE06-D3(BJ)": 0.47, "rev-vdW-DF2": 0.38, "RPBE": 1.21, "ωB97M-V on a cluster": 0.63}], "agreement": {"margin": 0.03, "all methods but CCSD(T) on a cluster and RPBE and ωB97M-V on a cluster": {"on_each_member's_sign": {"agree": 1, "disagree": 1}, "on_each_pair's_order": {"agree": 1, "disagree": 0}}, "all methods": {"on_each_member's_sign": {"agree": 1, "disagree": 1}, "on_each_pair's_order": {"agree": 1, "disagree": 0}}, "HSE06-D3(BJ) against r²SCAN+rVV10": {"on_each_member's_sign": {"agree": 1, "disagree": 1}, "on_each_pair's_order": {"agree": 1, "disagree": 0}, "mean_difference": 0.16, "mean_absolute_difference_as_percent_of_the_mean_size": 74.4, "mean_absolute_difference_in_changes_between_members_as_percent_of_their_mean_size": 14.0}, "rev-vdW-DF2 against r²SCAN+rVV10": {"on_each_member's_sign": {"agree": 1, "disagree": 0, "too_close_to_tell": 1}, "on_each_pair's_order": {"agree": 1, "disagree": 0}, "mean_difference": 0.055, "mean_absolute_difference_as_percent_of_the_mean_size": 25.6, "mean_absolute_difference_in_changes_between_members_as_percent_of_their_mean_size": 7.0}, "CCSD(T) on a cluster against r²SCAN+rVV10": {"on_each_member's_sign": {"agree": 1, "disagree": 1}, "on_each_pair's_order": {"agree": 1, "disagree": 0}, "mean_difference": 0.45, "mean_absolute_difference_as_percent_of_the_mean_size": 209.3, "mean_absolute_difference_in_changes_between_members_as_percent_of_their_mean_size": 18.6}, "RPBE against r²SCAN+rVV10": {"on_each_member's_sign": {"agree": 1, "disagree": 1}, "on_each_pair's_order": {"agree": 1, "disagree": 0}, "mean_difference": 0.83, "mean_absolute_difference_as_percent_of_the_mean_size": 386.0, "mean_absolute_difference_in_changes_between_members_as_percent_of_their_mean_size": 18.6}, "ωB97M-V on a cluster against r²SCAN+rVV10": {"on_each_member's_sign": {"agree": 1, "disagree": 1}, "on_each_pair's_order": {"agree": 1, "disagree": 0}, "mean_difference": 0.31, "mean_absolute_difference_as_percent_of_the_mean_size": 144.2, "mean_absolute_difference_in_changes_between_members_as_percent_of_their_mean_size": 9.3}}}, {"quantity": "the adsorption energy, in eV", "methods_and_checks": ["Plane-wave PAW DFT on slabs in VASP 6.6.1, with no zero-point terms. A learned potential proposed the structures, r²SCAN+rVV10 converged them, and any other method is a single point on those. Where 17 saddles from the same search were set against experiments, mostly for small molecules on silicon and metals, r²SCAN+rVV10's energy from the gas was off by 0.38 eV on average (70% of their mean size), and too low in 16. Against seven measured activation energies of eliminations from silanes, halodisilanes and germanes in the gas, r²SCAN+rVV10 with zero-point terms was off by 0.18 eV on average (8%), and missed our mark on the changes between like reactions (0.28 eV off, or about 100% of their mean size). On those molecules ωB97M-V (7%) and CCSD(T) (5%) met our marks. The highest step of one atom's removal didn't predict the measured activation energies of eight whole etches of Si and SiO₂, and missed our mark. Three of those, all by halogens or their atoms, had a stage for which no path to a stable product was found, and the other five were off by 0.8 eV on average (about 80%). These checks, and any counts of repeated searches, are from calculations in our DFT code, another code. The quickest 26 of 28 steps that were searched afresh in both codes had the same sort of outcome, though in one a search found only a part of the path. Their r²SCAN+rVV10 barriers and other energies differed by a mean 0.018 eV (under 2%), and by at most 0.05 eV but for two reaction energies (0.13 and 0.28 eV), whose searches probably found different products. The other 2 weren't compared. RPBE has no dispersion term, so can put a state that dispersion binds, as it does a large adsorbed molecule, far too high. The methods' agreement is therefore also counted without it. A value “on a cluster” is a hybrid's on the slab, corrected to the named method on a cluster that is cut from it, and so isn't independent of that hybrid's."], "members": [{"member": "HF", "r²SCAN+rVV10": -0.89, "CCSD(T) on a cluster": -0.74, "HSE06-D3(BJ)": -0.85, "rev-vdW-DF2": -0.86, "RPBE": -0.45, "ωB97M-V on a cluster": -0.81}, {"member": "H₂O", "r²SCAN+rVV10": -0.6, "CCSD(T) on a cluster": -0.51, "HSE06-D3(BJ)": -0.57, "rev-vdW-DF2": -0.58, "RPBE": -0.13, "ωB97M-V on a cluster": -0.56}], "agreement": {"margin": 0.03, "all methods but CCSD(T) on a cluster and RPBE and ωB97M-V on a cluster": {"on_each_member's_sign": {"agree": 2, "disagree": 0}, "on_each_pair's_order": {"agree": 1, "disagree": 0}}, "all methods": {"on_each_member's_sign": {"agree": 2, "disagree": 0}, "on_each_pair's_order": {"agree": 1, "disagree": 0}}, "HSE06-D3(BJ) against r²SCAN+rVV10": {"on_each_member's_sign": {"agree": 2, "disagree": 0}, "on_each_pair's_order": {"agree": 1, "disagree": 0}, "mean_difference": 0.035, "mean_absolute_difference_as_percent_of_the_mean_size": 4.7, "mean_absolute_difference_in_changes_between_members_as_percent_of_their_mean_size": 3.4}, "rev-vdW-DF2 against r²SCAN+rVV10": {"on_each_member's_sign": {"agree": 2, "disagree": 0}, "on_each_pair's_order": {"agree": 1, "disagree": 0}, "mean_difference": 0.025, "mean_absolute_difference_as_percent_of_the_mean_size": 3.4, "mean_absolute_difference_in_changes_between_members_as_percent_of_their_mean_size": 3.4}, "CCSD(T) on a cluster against r²SCAN+rVV10": {"on_each_member's_sign": {"agree": 2, "disagree": 0}, "on_each_pair's_order": {"agree": 1, "disagree": 0}, "mean_difference": 0.12, "mean_absolute_difference_as_percent_of_the_mean_size": 16.1, "mean_absolute_difference_in_changes_between_members_as_percent_of_their_mean_size": 20.7}, "RPBE against r²SCAN+rVV10": {"on_each_member's_sign": {"agree": 2, "disagree": 0}, "on_each_pair's_order": {"agree": 1, "disagree": 0}, "mean_difference": 0.455, "mean_absolute_difference_as_percent_of_the_mean_size": 61.1, "mean_absolute_difference_in_changes_between_members_as_percent_of_their_mean_size": 10.3}, "ωB97M-V on a cluster against r²SCAN+rVV10": {"on_each_member's_sign": {"agree": 2, "disagree": 0}, "on_each_pair's_order": {"agree": 1, "disagree": 0}, "mean_difference": 0.06, "mean_absolute_difference_as_percent_of_the_mean_size": 8.1, "mean_absolute_difference_in_changes_between_members_as_percent_of_their_mean_size": 13.8}}}, {"quantity": "the reaction energy, in eV", "methods_and_checks": ["Plane-wave PAW DFT on slabs in VASP 6.6.1, with no zero-point terms. A learned potential proposed the structures, r²SCAN+rVV10 converged them, and any other method is a single point on those. Where 17 saddles from the same search were set against experiments, mostly for small molecules on silicon and metals, r²SCAN+rVV10's energy from the gas was off by 0.38 eV on average (70% of their mean size), and too low in 16. Against seven measured activation energies of eliminations from silanes, halodisilanes and germanes in the gas, r²SCAN+rVV10 with zero-point terms was off by 0.18 eV on average (8%), and missed our mark on the changes between like reactions (0.28 eV off, or about 100% of their mean size). On those molecules ωB97M-V (7%) and CCSD(T) (5%) met our marks. The highest step of one atom's removal didn't predict the measured activation energies of eight whole etches of Si and SiO₂, and missed our mark. Three of those, all by halogens or their atoms, had a stage for which no path to a stable product was found, and the other five were off by 0.8 eV on average (about 80%). These checks, and any counts of repeated searches, are from calculations in our DFT code, another code. The quickest 26 of 28 steps that were searched afresh in both codes had the same sort of outcome, though in one a search found only a part of the path. Their r²SCAN+rVV10 barriers and other energies differed by a mean 0.018 eV (under 2%), and by at most 0.05 eV but for two reaction energies (0.13 and 0.28 eV), whose searches probably found different products. The other 2 weren't compared. RPBE has no dispersion term, so can put a state that dispersion binds, as it does a large adsorbed molecule, far too high. The methods' agreement is therefore also counted without it. A value “on a cluster” is a hybrid's on the slab, corrected to the named method on a cluster that is cut from it, and so isn't independent of that hybrid's."], "members": [{"member": "HF", "r²SCAN+rVV10": -1.01, "CCSD(T) on a cluster": -0.91, "HSE06-D3(BJ)": -0.82, "rev-vdW-DF2": -0.98, "RPBE": -0.85, "ωB97M-V on a cluster": -0.93}, {"member": "H₂O", "r²SCAN+rVV10": -0.62, "CCSD(T) on a cluster": -0.54, "HSE06-D3(BJ)": -0.48, "rev-vdW-DF2": -0.61, "RPBE": -0.37, "ωB97M-V on a cluster": -0.55}], "agreement": {"margin": 0.03, "all methods but CCSD(T) on a cluster and RPBE and ωB97M-V on a cluster": {"on_each_member's_sign": {"agree": 2, "disagree": 0}, "on_each_pair's_order": {"agree": 1, "disagree": 0}}, "all methods": {"on_each_member's_sign": {"agree": 2, "disagree": 0}, "on_each_pair's_order": {"agree": 1, "disagree": 0}}, "HSE06-D3(BJ) against r²SCAN+rVV10": {"on_each_member's_sign": {"agree": 2, "disagree": 0}, "on_each_pair's_order": {"agree": 1, "disagree": 0}, "mean_difference": 0.165, "mean_absolute_difference_as_percent_of_the_mean_size": 20.2, "mean_absolute_difference_in_changes_between_members_as_percent_of_their_mean_size": 12.8}, "rev-vdW-DF2 against r²SCAN+rVV10": {"on_each_member's_sign": {"agree": 2, "disagree": 0}, "on_each_pair's_order": {"agree": 1, "disagree": 0}, "mean_difference": 0.02, "mean_absolute_difference_as_percent_of_the_mean_size": 2.5, "mean_absolute_difference_in_changes_between_members_as_percent_of_their_mean_size": 5.1}, "CCSD(T) on a cluster against r²SCAN+rVV10": {"on_each_member's_sign": {"agree": 2, "disagree": 0}, "on_each_pair's_order": {"agree": 1, "disagree": 0}, "mean_difference": 0.09, "mean_absolute_difference_as_percent_of_the_mean_size": 11.0, "mean_absolute_difference_in_changes_between_members_as_percent_of_their_mean_size": 5.1}, "RPBE against r²SCAN+rVV10": {"on_each_member's_sign": {"agree": 2, "disagree": 0}, "on_each_pair's_order": {"agree": 1, "disagree": 0}, "mean_difference": 0.205, "mean_absolute_difference_as_percent_of_the_mean_size": 25.2, "mean_absolute_difference_in_changes_between_members_as_percent_of_their_mean_size": 23.1}, "ωB97M-V on a cluster against r²SCAN+rVV10": {"on_each_member's_sign": {"agree": 2, "disagree": 0}, "on_each_pair's_order": {"agree": 1, "disagree": 0}, "mean_difference": 0.075, "mean_absolute_difference_as_percent_of_the_mean_size": 9.2, "mean_absolute_difference_in_changes_between_members_as_percent_of_their_mean_size": 2.6}}}]}